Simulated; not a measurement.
{"formula": "NaIn3I8", "space_group": "C2/m", "property": "electric field gradients and quadrupole couplings", "method": {"name": "r²SCAN+rVV10", "program": "dft", "known_error": "In our tests on 74 crystals, 83 quadrupole couplings of various elements lay typically 10% from the measured ones, and within 25% four times in five, though small ones can be far off."}, "notes": ["The gradients are for atoms at rest. Vzz is the tensor's principal value of largest size. A coupling is the size of eQVzz/h, for the isotope's tabulated quadrupole moment Q (Stone, IAEA, INDC(NDS)-0833, 2021). A site's number counts its element's sites in the structure's order.", "Spin–orbit coupling is left out, which can move the gradients at and beside In and I. In our tests it moved some heavy elements' by next to nothing, and Bi's in Bi₂Se₃ by over half.", "The remaining notes are on the crystal's structure and ground state.", "The gap of a halide in r²SCAN+rVV10 is typically 25 to 35% too narrow, by our tests."], "structure": {"cell": {"a": 12.123, "b": 8.701, "c": 10.029, "beta": 95.07}, "sites": [["Na", "2a", 0, 0, 0], ["In", "2c", 0, 0, 0.5], ["In", "4i", 0.3817, 0, 0.2247], ["I", "4i", 0.2552, 0, -0.0123], ["I", "4i", 0.2812, 0, 0.4567], ["I", "8j", 0.0219, 0.2488, 0.2345]], "relaxed_in": "r²SCAN+rVV10", "starting_structure": "a calculated one from the Alexandria database"}, "values": {"sites": {"Na": {"Vzz_1e21_V_per_m2": -0.27, "asymmetry": 0.45, "isotope": "23Na", "quadrupole_coupling_size_MHz": 0.678, "highest_NQR_line_MHz": 0.35}, "In1": {"Vzz_1e21_V_per_m2": -2.93, "asymmetry": 0.64, "isotope": "115In", "quadrupole_coupling_size_MHz": 54.7, "highest_NQR_line_MHz": 8.81}, "In2": {"Vzz_1e21_V_per_m2": -4.38, "asymmetry": 0.34, "isotope": "115In", "quadrupole_coupling_size_MHz": 81.8, "highest_NQR_line_MHz": 13.5}, "I1": {"Vzz_1e21_V_per_m2": 61.6, "asymmetry": 0.21, "Vzz_axis": "towards a neighbouring In", "isotope": "127I", "quadrupole_coupling_size_MHz": 1025, "highest_NQR_line_MHz": 305}, "I2": {"Vzz_1e21_V_per_m2": 60.8, "asymmetry": 0.2, "Vzz_axis": "towards a neighbouring In", "isotope": "127I", "quadrupole_coupling_size_MHz": 1012, "highest_NQR_line_MHz": 301}, "I3": {"Vzz_1e21_V_per_m2": 50.1, "asymmetry": 0.18, "Vzz_axis": "towards a neighbouring In", "isotope": "127I", "quadrupole_coupling_size_MHz": 834, "highest_NQR_line_MHz": 249}}}, "ground_state": {"method": "r²SCAN+rVV10", "program": "dft", "energy_above_hull_meV_per_atom": 41, "magnetic_order": "none"}, "notes_on_the_results": {"notes": ["By Löwdin's projections, I1's p orbital along the axis of Vzz holds 1.49 electrons, and the two across it 1.91 each on average; I2's p orbital along the axis of Vzz holds 1.47 electrons, and the two across it 1.89 each on average; I3's p orbital along the axis of Vzz holds 1.53 electrons, and the two across it 1.88 each on average. These counts move charge from anions to cations, so they compare only between sites with like neighbours, and to about 0.03 electron. In our tests such counts followed large changes of a gradient, but not always those of about 10%."]}, "run_times": {"this_property": ["r²SCAN+rVV10 single point with electric field gradients (12 atoms, 75 k-points): 15 s on 16 vCPUs (Intel Xeon).", "r²SCAN+rVV10 single point (12 atoms, 75 k-points): 8 s on 16 vCPUs (AMD EPYC).", "Together these used 6.1 vCPU-minutes."]}}